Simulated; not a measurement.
{"formula": "Cs2RbAsO4", "space_group": "Imm2", "property": "relaxed structure and formation energy", "method": {"name": "r²SCAN", "program": "dft", "known_error": "On oxides and halides in our tests, it missed measured formation enthalpies by 0.07 eV per atom and volumes by 1% on average. Its competing phases and elements may have used any of our builds. Put on one zero, their energies agreed within 0.13 meV per atom in nine of ten, but about one magnetic run in fifty ended in another state."}, "notes": ["A learned potential took the relaxation's first steps, and DFT finished it. No distortion of lower symmetry was looked for, except any that an order of spins or orbitals brings, so the crystal may be unstable against one.", "The hull is built from a list of measured and predicted phases of these elements, in the same method. Most of those were relaxed by a learned potential and then loosely by DFT, which in a few left the potential's cell as it was.", "A label such as O1 counts that element's sites, in the structure's order.", "The formation energy is relative to bcc Cs, bcc Rb, black As (not its usual form) and O₂ molecules.", "Our list of phases has no other structure of this formula, so none was compared.", "The gap in r²SCAN is typically 20 to 30% too narrow, by our tests."], "values": {"formation_energy_eV_per_atom": -1.82, "energy_above_hull_meV_per_atom": 38, "cohesive_energy_eV_per_atom": 3.86, "band_gap_eV": 3.79, "gap_is_direct": true, "least_direct_gap_eV": 3.79, "density_g_per_cm3": 4.37, "volume_Å3_per_atom": 23.29, "magnetic_order": "none", "dimensions_of_bonding": 3, "is_polar": true, "nearest_neighbours_Å": {"As–O": 1.7, "Rb–O": 2.63, "Cs–O": 2.91}, "neighbours": {"Cs": "7 O at 2.91 to 3.34 Å", "Rb": "4 O (2 at 2.63 and 2 at 2.92 Å) [RbO₄, all to one side, with angles of 84, 89 and 162°]", "As": "4 O at 1.70 Å [AsO₄ tetrahedron]", "O1": "1 As at 1.70 Å, 1 Rb at 2.63 Å and 4 Cs (2 at 3.11 and 2 at 3.28 Å)", "O2": "1 As at 1.70 Å, 3 Cs (1 at 2.91 and 2 at 3.34 Å) and 1 Rb at 2.92 Å"}, "shortest_distances_of_other_pairs_Å": {"Cs–As": 3.72, "Cs–Rb": 3.86}, "lowest_mixture_of_other_formulas": [{"formula": "Cs3AsO4", "space_group": "Pnma", "share_of_atoms": 0.667, "formation_energy_eV_per_atom": -1.858, "structure_is_from": "the Materials Project"}, {"formula": "Rb3AsO4", "space_group": "Pnma", "share_of_atoms": 0.333, "formation_energy_eV_per_atom": -1.857, "structure_is_by_analogy": true}], "energy_above_that_mixture_meV_per_atom": 38}, "structure": {"cell": {"a": 6.44, "b": 8.584, "c": 6.741}, "sites": [["Cs", "4d", 0, 0.2431, 0], ["Rb", "2a", 0, 0, 0.5183], ["As", "2b", 0, 0.5, 0.4437], ["O", "4c", 0.2862, 0, 0.7957], ["O", "4d", 0, 0.3359, 0.5846]], "relaxed_in": "r²SCAN", "before_relaxation": {"source": "a calculated one from the Open Quantum Materials Database", "space_group": "Imm2", "cell": {"a": 6.305, "b": 8.636, "c": 6.57}, "sites": [["Cs", "4d", 0, 0.2412, 0], ["Rb", "2a", 0, 0, 0.4919], ["As", "2b", 0, 0.5, 0.4389], ["O", "4c", 0.2781, 0, 0.7852], ["O", "4d", 0, 0.3342, 0.5857]]}}, "notes_on_the_results": {"notes": ["No moments survive from a start with parallel spins.", "The band gap is direct, at Γ."]}, "run_times": {"relaxation_and_ground_state": ["The learned potential PET-MAD, first guess at the structure, which DFT may not use (8 atoms): 11 s on 4 vCPUs (AMD EPYC).", "r²SCAN single point, 2 runs (8 atoms): 13 s (192 k-points) and 16 s (4×4×4 k-mesh, spin-polarised) on 4 vCPUs (Intel Xeon).", "r²SCAN relaxation (8 atoms, 4×4×4 k-mesh, 5 steps): 15 s on 4 vCPUs (Intel Xeon).", "r²SCAN single point with band energies, 2 runs (8 atoms, 4×4×4 k-mesh): 10 s (bands at 5 k-points) and 24 s (bands at 72 k-points) on 4 vCPUs (Intel Xeon).", "Together these used 5.9 vCPU-minutes."]}}